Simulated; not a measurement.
{"formula": "Ba2Pd4Sn3Sb", "space_group": "P-4m2", "property": "electric field gradients and quadrupole couplings", "method": {"name": "r²SCAN", "program": "our DFT code", "known_error": "In our tests on 74 crystals, 83 quadrupole couplings of various elements lay typically 10% from the measured ones, and within 25% four times in five, though small ones can be far off."}, "notes": ["The gradients are for atoms at rest. Vzz is the tensor's principal value of largest size. A coupling is the size of eQVzz/h, for the isotope's tabulated quadrupole moment Q (Stone, IAEA, INDC(NDS)-0833, 2021). A site's number counts its element's sites in the structure's order.", "Spin–orbit coupling is left out, which can move the gradients at and beside Sn and Sb. In our tests it moved some heavy elements' by next to nothing, and Bi's in Bi₂Se₃ by over half."], "caution": "Some of these results are doubtful; see the notes after them.", "structure": {"cell": {"a": 4.832, "c": 10.551}, "sites": [["Ba", "2g", 0, 0.5, 0.249], ["Pd", "1a", 0, 0, 0], ["Pd", "1b", 0.5, 0.5, 0], ["Pd", "2g", 0, 0.5, 0.6258], ["Sn", "1c", 0.5, 0.5, 0.5], ["Sn", "2g", 0, 0.5, 0.8867], ["Sb", "1d", 0, 0, 0.5]], "relaxed_in": "r²SCAN", "starting_structure": "a calculated one from the Alexandria database"}, "values": {"sites": {"Ba": {"Vzz_1e21_V_per_m2": -0.92, "asymmetry": 0.65, "isotope": "137Ba", "quadrupole_coupling_size_MHz": 5.23, "highest_NQR_line_MHz": 2.8}, "Pd1": {"Vzz_1e21_V_per_m2": 6.82, "asymmetry": 0.0, "isotope": "105Pd", "quadrupole_coupling_size_MHz": 109, "highest_NQR_line_MHz": 32.6}, "Pd2": {"Vzz_1e21_V_per_m2": 6.75, "asymmetry": 0.0, "isotope": "105Pd", "quadrupole_coupling_size_MHz": 108, "highest_NQR_line_MHz": 32.3}, "Pd3": {"Vzz_1e21_V_per_m2": 2.39, "asymmetry": 0.27, "isotope": "105Pd", "quadrupole_coupling_size_MHz": 38.1, "highest_NQR_line_MHz": 11.3}, "Sn1": {"Vzz_1e21_V_per_m2": -18.6, "asymmetry": 0.0}, "Sn2": {"Vzz_1e21_V_per_m2": -2.87, "asymmetry": 0.29}, "Sb": {"Vzz_1e21_V_per_m2": -20.1, "asymmetry": 0.0, "Vzz_axis": "along c", "isotope": "121Sb", "quadrupole_coupling_size_MHz": 264, "highest_NQR_line_MHz": 79.3}}}, "ground_state": {"method": "r²SCAN", "program": "our DFT code", "energy_above_hull_meV_per_atom": 18, "magnetic_order": "none"}, "notes_on_the_results": {"notes": ["By Löwdin's projections, Sb's p orbital along the axis of Vzz holds 1.27 electrons, and the two across it 1.07 each on average. These counts move charge from anions to cations, so they compare only between sites with like neighbours, and to about 0.03 electron. In our tests an imbalance of under 0.2 electron followed the gradient poorly.", "The gradient at Pd1, Pd2 and Pd3 is what is left of large parts that cancel. In our repeats of gradients over 0.3 × 10²¹ V/m² that passed our other checks, our DFT code's and VASP's sizes differed by over a quarter at 3 of 36 sites of Pd and 12 of 55 of Pt.", "At Ba, Pd1, Pd2, Pd3, Sn1 and Sn2, a coarser mesh of k-points may change the gradient by up to a quarter, or by 0.04 × 10²¹ V/m² where it is small."]}, "run_times": {"this_property": ["Our DFT code, r²SCAN single point with electric field gradients, 2 runs (10 atoms): 19 s (768 k-points) and 35 s (1,620 k-points) on 16 vCPUs (AMD EPYC).", "Our DFT code, r²SCAN single point (10 atoms, 384 k-points): 34 s on 4 vCPUs (AMD EPYC).", "Together these used 17 vCPU-minutes."]}}